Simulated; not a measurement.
{"material": "amorphous C₉₀H₁₀ at 2.588 g/cm³", "nominal_atomic_percent": {"C": 90.0, "H": 10.0}, "how_its_cells_were_made": "Learned potentials (NEPs) cooled 6 melts of about 108 atoms (starting temperature 4000 K) at 35 to 560 K/ps, at the stated density. Of several coolings of each, the amorphous one of lowest energy was annealed by the learned potential PET-MAD. The amorphous ones were 4 from NEP89. VASP, in r²SCAN+rVV10 without spin, then relaxed each glass's atoms at 0 K. Springs hindered gas molecules from forming while it was hot. The density is an input. So fast a quench leaves far more dangling bonds than a real film has, and the composition may really crystallise or unmix.", "cell": "Number 1 of 4. One cell's values scatter about the glass's.", "atoms_in_the_cell": {"C": 99, "H": 12}, "structure": {"method": "A learned potential's quench, last relaxed in r²SCAN+rVV10 by our DFT code.", "cubic_cell_side_angstrom": 9.168, "positions_angstrom": {"C": [[2.35, 0.73, 2.2], [7.01, 3.95, 5.81], [0.47, 8.4, 2.58], [3.01, 2.78, 4.56], [4.44, 2.94, 4.93], [3.15, 1.29, 1.18], [1.88, 5.45, 1.79], [0.74, 7.38, 7.99], [2.16, 7.57, 1.06], [8.85, 3.6, 0.81], [0.09, 5.03, 5.6], [0.56, 8.84, 8.0], [5.15, 1.74, 5.0], [2.35, 4.61, 3.86], [0.67, 6.29, 8.92], [6.85, 5.58, 8.9], [3.67, 8.66, 8.67], [2.83, 4.65, 1.13], [5.99, 0.59, 8.08], [0.73, 2.55, 8.1], [0.22, 1.84, 6.83], [0.62, 1.67, 0.12], [7.49, 7.79, 8.62], [2.8, 0.68, 8.9], [1.2, 8.68, 3.95], [7.15, 2.58, 6.0], [9.07, 3.76, 8.53], [4.01, 6.22, 4.9], [3.74, 6.68, 7.3], [2.41, 0.83, 6.27], [7.11, 1.85, 3.68], [5.02, 2.57, 0.23], [1.12, 6.49, 1.12], [2.05, 0.72, 3.66], [6.52, 1.85, 4.93], [7.03, 4.77, 3.4], [5.48, 3.59, 8.68], [3.93, 2.44, 1.17], [7.28, 5.58, 1.16], [6.3, 1.43, 2.61], [0.3, 8.82, 5.25], [6.48, 4.29, 4.5], [4.06, 8.7, 4.92], [7.72, 0.08, 1.33], [0.36, 5.12, 8.2], [8.69, 0.25, 2.22], [0.06, 3.54, 3.7], [6.6, 4.84, 6.76], [5.02, 5.9, 2.82], [1.56, 8.83, 1.5], [9.16, 6.98, 2.26], [0.14, 5.96, 3.36], [6.74, 1.14, 1.23], [8.44, 4.65, 3.03], [9.06, 1.6, 2.4], [7.06, 6.63, 8.03], [6.28, 4.5, 8.14], [7.51, 7.95, 0.83], [8.83, 6.21, 4.76], [5.31, 0.47, 3.03], [0.65, 3.94, 5.02], [2.41, 1.47, 4.78], [1.27, 0.37, 0.04], [3.37, 8.87, 6.12], [4.98, 8.86, 8.02], [4.47, 5.27, 3.94], [5.97, 1.42, 0.15], [2.76, 4.17, 7.71], [8.19, 8.9, 7.99], [4.35, 7.45, 4.4], [4.7, 0.6, 4.26], [9.05, 7.43, 5.62], [2.92, 1.61, 7.61], [2.22, 2.85, 8.06], [2.9, 3.5, 3.21], [3.3, 3.53, 1.88], [4.89, 7.3, 3.08], [3.45, 6.28, 8.59], [5.18, 8.4, 2.34], [3.53, 5.86, 6.19], [8.27, 4.52, 1.57], [6.76, 6.33, 6.57], [7.34, 0.63, 7.42], [3.92, 8.14, 7.24], [0.44, 6.87, 6.79], [0.12, 2.3, 1.21], [7.62, 6.92, 5.4], [8.58, 2.19, 3.63], [0.91, 0.43, 6.57], [0.32, 5.51, 6.86], [5.06, 4.08, 4.49], [1.57, 5.48, 3.14], [2.18, 3.97, 5.2], [6.16, 5.13, 2.22], [2.84, 4.64, 6.4], [7.86, 6.88, 1.57], [3.23, 7.45, 0.25], [3.11, 4.96, 8.86], [7.91, 1.76, 6.82]], "H": [[2.41, 2.87, 9.11], [7.05, 7.56, 4.73], [5.78, 6.78, 6.37], [0.5, 2.51, 6.01], [9.01, 1.64, 4.46], [5.41, 8.32, 1.3], [3.97, 1.84, 7.43], [1.86, 7.82, 4.12], [8.55, 0.16, 4.98], [5.78, 4.19, 1.8], [8.11, 3.61, 8.02], [0.89, 3.36, 3.02]]}}, "density": {"method": "It's an input.", "g_per_cm3": 2.59}, "pressure": {"method": "The static pressure at that density, in r²SCAN+rVV10 by our DFT code.", "known_error": "It was within 1.5 GPa of VASP's in 19 films. It depends on the quench, and isn't a prediction of a deposited film's stress.", "caution": "Some of these results are doubtful; see the notes after them.", "gpa": 13.2, "notes_on_the_results": {"caution": ["At this density the quenched network is strongly compressed, so the values below aren't those of a film that is free of stress."]}}, "thermal_conductivity": {"method": "Calculated by the harmonic theory of Allen and Feldman, in r²SCAN+rVV10 without spin, by our plane-wave PAW DFT code. That relaxed the cell's atoms again at its volume, to 0.003 eV/Å, and found its force constants by perturbation theory, at 500 eV and the k-point (¼, ¼, ¼). They were interpolated to 4×4×4 wavevectors. The long-ranged forces of the Born charges are left out in this cell, where the filled and empty levels at that k-point, which may be a defect's, lie within 0.5 eV, and the levels there are smeared by 0.05 eV. A mode's diffusivity sums its couplings to the others by the heat flux, and we gave that sum's delta function a Gaussian's standard deviation of 2.7 meV, which is four spacings of the lower half of the modes. The modes have Bose–Einstein statistics, and the structure is frozen at every temperature. Anharmonicity, the long free paths of sound waves, any electrons' heat and a film's interfaces are left out.", "known_error": "It failed its check, and can read far too low. For 17 films of silicon nitride, silicon and carbon at room temperature, it gave a median 0.7 of the measured value, and 0.4 to 1.0 for eight in ten. It told them apart no better than one constant does. Hydrogenated silicon came out at a third of the measured value, and a bulk diamond-like carbon at under a tenth. Three carbon films read 0.8 to 1.5 at room temperature, and 0.4 to 0.9 at 100 K.", "cautions": ["Some of these results are doubtful; see the notes after them."], "at_300_k_w_per_m_k": 1.75, "along_x_y_and_z_at_300_k_w_per_m_k": [1.17, 2.14, 1.93], "by_temperature_w_per_m_k": {"100 K": 0.414, "150 K": 0.77, "200 K": 1.13, "250 K": 1.46, "300 K": 1.75, "400 K": 2.18, "500 K": 2.47, "600 K": 2.67}, "notes_on_the_results": {"cautions": ["In this cell, halving or doubling the Gaussian changes the value at 100 K by 28%."]}}, "notes_on_the_results": {"remarks": ["2 of the 6 melts ended with crystallites or stacked layers, and are left out."]}, "run_times": ["r²SCAN+rVV10 relaxation, perturbation theory and Allen–Feldman sums in our DFT code (111 atoms): 224 s on 16 vCPUs (AMD EPYC)."]}